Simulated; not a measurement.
{"formula": "CuInP2S6", "space_group": "Cc", "property": "Raman spectrum", "method": {"name": "harmonic modes at Γ, from force constants by displacements in r²SCAN+rVV10, and Born charges and Raman tensors by perturbation theory in r²SCAN, with Placzek's formula for a powder's areas at 532 nm and 300 K, off resonance", "program": "The DFT code, with our own scripts for the modes, their symmetries and their areas", "known_error": "In our tests on 40 insulators, half of 110 measured Raman lines were met within 1.4%, and nine in ten within 7%; the line of largest area was the one that is measured strongest in 8 of 10 crystals (whose spectra we took from memory), and no efficiency was set against a measured one."}, "notes": ["Strongest means of largest area. Widths aren't calculated, and a narrow line may stand taller.", "Only a few kinds of bond are examined in naming a mode's motion, so it may also stretch others.", "Copper's filled 3d levels lie too high in r²SCAN, which often makes the gap far too narrow, so the electrons' response may be several times too large.", "Stability away from Γ wasn't calculated.", "The remaining notes are on the crystal's structure and ground state.", "r²SCAN+rVV10 puts Cu's and Ag's filled d levels too high, so such a compound's gap is typically 0.6 to 1.1 eV too narrow, and can close."], "caution": "Some of these results are doubtful; see the notes after them.", "values": {"lines_allowed_by_symmetry": 57, "strongest_line_cm-1": 243, "strongest_line_percent_of_area": 18, "strongest_line_efficiency_1e-9_per_cm_per_sr": 1600, "total_efficiency_1e-9_per_cm_per_sr": 9000, "lines": [{"frequency_cm-1": 27, "symmetry": "A″", "area_percent_of_strongest": null, "kinetic_energy_and_motion": "S 42%, In 28%, Cu 17%"}, {"frequency_cm-1": 27, "symmetry": "A′", "area_percent_of_strongest": null, "kinetic_energy_and_motion": "S 42%, In 29%, Cu 16%"}, {"frequency_cm-1": 43, "symmetry": "A″", "area_percent_of_strongest": null, "kinetic_energy_and_motion": "Cu 73%, S 15%"}, {"frequency_cm-1": 55, "symmetry": "A′", "area_percent_of_strongest": 81, "kinetic_energy_and_motion": "Cu 83%"}, {"frequency_cm-1": 70, "symmetry": "A″", "area_percent_of_strongest": "<1", "kinetic_energy_and_motion": "S 45%, In 29%, Cu 21%"}, {"frequency_cm-1": 71, "symmetry": "A′", "area_percent_of_strongest": 1, "kinetic_energy_and_motion": "S 55%, Cu 24%, In 15%"}, {"frequency_cm-1": 72, "symmetry": "A″", "area_percent_of_strongest": 2, "kinetic_energy_and_motion": "S 39%, In 33%, Cu 25%"}, {"frequency_cm-1": 74, "symmetry": "A′", "area_percent_of_strongest": 5, "kinetic_energy_and_motion": "S 53%, Cu 26%, In 16%"}, {"frequency_cm-1": 74, "symmetry": "A″", "area_percent_of_strongest": 4, "kinetic_energy_and_motion": "S 48%, Cu 25%, In 22%"}, {"frequency_cm-1": 103, "symmetry": "A′", "area_percent_of_strongest": 49, "kinetic_energy_and_motion": "S 45%, In 39%"}, {"frequency_cm-1": 111, "symmetry": "A″", "area_percent_of_strongest": "<1", "kinetic_energy_and_motion": "S 61%, P 18%, In 17%"}, {"frequency_cm-1": 115, "symmetry": "A′", "area_percent_of_strongest": 3, "kinetic_energy_and_motion": "S 54%, In 35%"}, {"frequency_cm-1": 116, "symmetry": "A″", "area_percent_of_strongest": 2, "kinetic_energy_and_motion": "S 53%, In 37%"}, {"frequency_cm-1": 118, "symmetry": "A′", "area_percent_of_strongest": 2, "kinetic_energy_and_motion": "S 55%, In 34%"}, {"frequency_cm-1": 120, "symmetry": "A″", "area_percent_of_strongest": 2, "kinetic_energy_and_motion": "S 55%, In 31%"}, {"frequency_cm-1": 155, "symmetry": "A″", "area_percent_of_strongest": 1, "kinetic_energy_and_motion": "S 69%, P 15%"}, {"frequency_cm-1": 155, "symmetry": "A′", "area_percent_of_strongest": 3, "kinetic_energy_and_motion": "S 69%"}, {"frequency_cm-1": 157, "symmetry": "A′", "area_percent_of_strongest": 1, "kinetic_energy_and_motion": "S 69%"}, {"frequency_cm-1": 157, "symmetry": "A″", "area_percent_of_strongest": "<1", "kinetic_energy_and_motion": "S 67%, P 18%"}, {"frequency_cm-1": 164, "symmetry": "A″", "area_percent_of_strongest": "<1", "kinetic_energy_and_motion": "S 62%, P 24%"}, {"frequency_cm-1": 164, "symmetry": "A′", "area_percent_of_strongest": 18, "kinetic_energy_and_motion": "S 65%, P 22%"}, {"frequency_cm-1": 192, "symmetry": "A″", "area_percent_of_strongest": "<1", "kinetic_energy_and_motion": "S 70%, Cu 21%"}, {"frequency_cm-1": 193, "symmetry": "A′", "area_percent_of_strongest": "<1", "kinetic_energy_and_motion": "S 69%, Cu 23%"}, {"frequency_cm-1": 196, "symmetry": "A″", "area_percent_of_strongest": "<1", "kinetic_energy_and_motion": "S 74%, Cu 19%"}, {"frequency_cm-1": 198, "symmetry": "A′", "area_percent_of_strongest": "<1", "kinetic_energy_and_motion": "S 70%, Cu 22%"}, {"frequency_cm-1": 217, "symmetry": "A′", "area_percent_of_strongest": 4, "kinetic_energy_and_motion": "S 68%, P 19%"}, {"frequency_cm-1": 217, "symmetry": "A″", "area_percent_of_strongest": 8, "kinetic_energy_and_motion": "S 66%, P 19%"}, {"frequency_cm-1": 219, "symmetry": "A″", "area_percent_of_strongest": 2, "kinetic_energy_and_motion": "S 65%, P 19%"}, {"frequency_cm-1": 219, "symmetry": "A′", "area_percent_of_strongest": 5, "kinetic_energy_and_motion": "S 67%, P 20%"}, {"frequency_cm-1": 234, "symmetry": "A″", "area_percent_of_strongest": "<1", "kinetic_energy_and_motion": "S 92%"}, {"frequency_cm-1": 243, "symmetry": "A′", "area_percent_of_strongest": 100, "kinetic_energy_and_motion": "S 92%"}, {"frequency_cm-1": 272, "symmetry": "A″", "area_percent_of_strongest": "<1", "kinetic_energy_and_motion": "S 98%"}, {"frequency_cm-1": 273, "symmetry": "A′", "area_percent_of_strongest": 13, "kinetic_energy_and_motion": "S 98%"}, {"frequency_cm-1": 283, "symmetry": "A″", "area_percent_of_strongest": 4, "kinetic_energy_and_motion": "S 87%"}, {"frequency_cm-1": 283, "symmetry": "A′", "area_percent_of_strongest": 5, "kinetic_energy_and_motion": "S 87%"}, {"frequency_cm-1": 288, "symmetry": "A′", "area_percent_of_strongest": 4, "kinetic_energy_and_motion": "S 87%"}, {"frequency_cm-1": 289, "symmetry": "A″", "area_percent_of_strongest": 3, "kinetic_energy_and_motion": "S 87%"}, {"frequency_cm-1": 305, "symmetry": "A′", "area_percent_of_strongest": 41, "kinetic_energy_and_motion": "S 70%, P 19%"}, {"frequency_cm-1": 314, "symmetry": "A″", "area_percent_of_strongest": "<1", "kinetic_energy_and_motion": "S 73%"}, {"frequency_cm-1": 327, "symmetry": "A′", "area_percent_of_strongest": 9, "kinetic_energy_and_motion": "S 78%"}, {"frequency_cm-1": 327, "symmetry": "A″", "area_percent_of_strongest": 28, "kinetic_energy_and_motion": "S 78%"}, {"frequency_cm-1": 327, "symmetry": "A′", "area_percent_of_strongest": 24, "kinetic_energy_and_motion": "S 78%"}, {"frequency_cm-1": 327, "symmetry": "A″", "area_percent_of_strongest": 13, "kinetic_energy_and_motion": "S 78%"}, {"frequency_cm-1": 370, "symmetry": "A′", "area_percent_of_strongest": 68, "kinetic_energy_and_motion": "S 78%, P 21%"}, {"frequency_cm-1": 371, "symmetry": "A″", "area_percent_of_strongest": 5, "kinetic_energy_and_motion": "S 79%, P 21%"}, {"frequency_cm-1": 445, "symmetry": "A′", "area_percent_of_strongest": 4, "kinetic_energy_and_motion": "S 74%, P 25%; stretches P–S"}, {"frequency_cm-1": 450, "symmetry": "A″", "area_percent_of_strongest": "<1", "kinetic_energy_and_motion": "S 73%, P 27%; stretches P–S"}, {"frequency_cm-1": 533, "symmetry": "A′", "area_percent_of_strongest": 3, "kinetic_energy_and_motion": "P 62%, S 38%; stretches P–S"}, {"frequency_cm-1": 533, "symmetry": "A″", "area_percent_of_strongest": 1, "kinetic_energy_and_motion": "P 61%, S 39%; stretches P–S"}, {"frequency_cm-1": 534, "symmetry": "A′", "area_percent_of_strongest": 2, "kinetic_energy_and_motion": "P 61%, S 39%; stretches P–S"}, {"frequency_cm-1": 535, "symmetry": "A″", "area_percent_of_strongest": 2, "kinetic_energy_and_motion": "P 61%, S 39%; stretches P–S"}, {"frequency_cm-1": 544, "symmetry": "A″", "area_percent_of_strongest": "<1", "kinetic_energy_and_motion": "P 74%, S 26%"}, {"frequency_cm-1": 545, "symmetry": "A′", "area_percent_of_strongest": 21, "kinetic_energy_and_motion": "P 73%, S 27%"}, {"frequency_cm-1": 574, "symmetry": "A″", "area_percent_of_strongest": "<1", "kinetic_energy_and_motion": "P 61%, S 39%; stretches P–S"}, {"frequency_cm-1": 574, "symmetry": "A′", "area_percent_of_strongest": "<1", "kinetic_energy_and_motion": "P 61%, S 39%; stretches P–S"}, {"frequency_cm-1": 580, "symmetry": "A′", "area_percent_of_strongest": "<1", "kinetic_energy_and_motion": "P 61%, S 39%; stretches P–S"}, {"frequency_cm-1": 581, "symmetry": "A″", "area_percent_of_strongest": "<1", "kinetic_energy_and_motion": "P 61%, S 39%; stretches P–S"}], "optical_modes_by_where_symmetry_allows_them": {"Raman and infrared": "28A′ + 29A″"}, "mean_electronic_permittivity": 6.43}, "structure": {"cell": {"a": 6.092, "b": 10.552, "c": 13.259, "beta": 98.86}, "sites": [["Cu", "4a", 0, 0.0852, 0], ["In", "4a", 0.0405, 0.2483, 0.6358], ["P", "4a", 0.0101, 0.418, 0.0356], ["P", "4a", 0.0626, 0.4172, 0.206], ["S", "4a", 0.1343, 0.4137, 0.4914], ["S", "4a", 0.1741, 0.0971, 0.4891], ["S", "4a", 0.1786, 0.2659, 0.9888], ["S", "4a", 0.396, 0.4245, 0.2485], ["S", "4a", 0.4016, 0.073, 0.2442], ["S", "4a", 0.4282, 0.2469, 0.7451]], "relaxed_in": "r²SCAN+rVV10", "starting_structure": "a calculated one from the Open Quantum Materials Database"}, "ground_state": {"method": "r²SCAN+rVV10", "program": "dft", "energy_above_hull_meV_per_atom": 1, "magnetic_order": "none"}, "notes_on_the_results": {"notes": ["Its lines under 50 cm⁻¹ aren't counted among the strongest, in the shares or in the efficiencies. They lie close to the laser's own line, and their areas go nearly as the inverse square of an unsure frequency. As calculated, and in percent of the strongest line above 50 cm⁻¹, those areas are under 1 at 27, under 1 at 27 and under 1 at 43 cm⁻¹.", "The line at 55 cm⁻¹ is 81% as strong as the strongest, so a small error could make them change places.", "In the vibration at 243 cm⁻¹, with the largest move of an atom taken as 0.1 Å, the first-order changes of length include +0.04 to +0.05 Å for Cu–S (2.21 Å long), +0.06 Å for P–P (2.23 Å long) and +0.05 to +0.07 Å for In–S (2.57 to 2.74 Å long, and changing most at 2.60).", "For the three strongest lines above 50 cm⁻¹, the sites with at least 15% of the kinetic energy are: S1 (22%), S2 (18%) and S3 (16%) in the A′ line at 243 cm⁻¹; Cu (83%) in the A′ line at 55 cm⁻¹; P2 (16%) in the A′ line at 370 cm⁻¹. An element's sites are numbered in the structure's order.", "With a least direct gap of only 1.92 eV in r²SCAN+rVV10, the Raman strengths are rough, and in our test a gap of 1.2 eV gave ZnO the wrong strongest line. They grow fast as a gap narrows, so any error in the gap shows in them, and a laser of 2.33 eV that is near the real gap, or above it, gives other strengths, by resonance.", "Polar modes are given at their transverse frequencies, with only the Raman area that is scattered within about 15 cm⁻¹ of those. Their longitudinal and oblique waves scatter at other frequencies, up to 598 cm⁻¹, and are left out of the lines, the total and the shares."]}, "run_times": {"this_property": ["r²SCAN+rVV10 finite-difference Γ-point phonons with their ground state (20 atoms, 45 k-points): 16 s on one H100 GPU.", "r²SCAN DFPT permittivity and Born charges with their ground state (20 atoms, 45 k-points, further k-points of its own for the field's response): 1.7 min on 16 vCPUs (AMD EPYC).", "r²SCAN DFPT Raman tensors and χ⁽²⁾ with their ground state (20 atoms, 32 k-points, 256-point k-mesh for the density and further k-points of its own for the field's response): 20 min on 16 vCPUs (Intel Xeon).", "Together these used 5.8 vCPU-hours and 16 s of an H100."]}}